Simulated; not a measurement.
{"formula": "Sc2SbP", "space_group": "P6_3/mmc", "property": "plasma frequency and Fermi velocity", "method": {"name": "r²SCAN", "program": "The DFT code and BoltzTraP2 26.3.1", "known_error": "In our tests on 28 metals, its plasma frequencies missed the measured ones by 13% in the median and were mostly too high, most of all in the magnets Fe and FeSn, at 1.7 and 2.6 times the measured."}, "notes": ["BoltzTraP2 interpolated the bands from 1600 irreducible k-points. The sums over the Fermi surface are at 300 K, without spin–orbit coupling. The plasma frequency is Drude's, unscreened. All electrons are taken to have one mean free path λ, which isn't calculated. Correlations that make electrons heavier are left out."], "structure": {"cell": {"a": 3.92, "c": 13.232}, "sites": [["Sc", "4f", "1/3", "2/3", 0.6095], ["Sb", "2c", "1/3", "2/3", 0.25], ["P", "2a", 0, 0, 0]], "relaxed_in": "r²SCAN", "starting_structure": "a calculated one, made by putting other elements into a structure from the Materials Project or the Crystallography Open Database and relaxing it with the learned potential PET-OMat"}, "values": {"plasma_frequency_eV": 2.86, "rms_fermi_velocity_1e5_m_per_s": 5.45, "resistivity_times_mean_free_path_1e-16_ohm_m2": 33.8, "lowest_plasma_frequency_eV": 2.16, "highest_plasma_frequency_eV": 3.15, "resistivity_times_mean_free_path_along_best_axis_1e-16_ohm_m2": 28.6, "resistivity_times_mean_free_path_along_worst_axis_1e-16_ohm_m2": 53.5}, "ground_state": {"method": "r²SCAN", "program": "dft", "energy_above_hull_meV_per_atom": 23, "magnetic_order": "none"}, "notes_on_the_results": {"notes": ["The plasma frequency is 3.15 eV in the ab plane and 2.16 along c, with a root mean square of 2.86. On their own k-mesh, these sums have 0.23 states per eV and atom at the Fermi level.", "The resistivity times λ is 28.6 × 10⁻¹⁶ Ω m² in the ab plane and 53.5 along c, with a harmonic mean of 33.8."]}, "run_times": {"this_property": ["r²SCAN single point with band energies, 2 runs (8 atoms, 300 k-points): 14 s (bands at 57 k-points) and 18 s (bands at 99 k-points) on 4 vCPUs (AMD EPYC).", "r²SCAN single point with band energies, 7 runs (8 atoms, 300 k-points): from 8 s (bands at 320 k-points) to 29 s (bands at 1,600 k-points) on 16 vCPUs (AMD EPYC), summing to 87 s.", "BoltzTraP2, band interpolation and Boltzmann transport, 5 runs (8 atoms, 7 bands): from 4 s (57 irreducible k-points) to 25 s (1,600 irreducible k-points) on 4 vCPUs (AMD EPYC), summing to 46 s.", "Together these used 28 vCPU-minutes."]}}